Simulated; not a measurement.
{"series": "Knocking Ti, kicked with one shared ligand, off bare TiN(100), along the normal, after a modification (added H)", "what_changes": "the coverage, and with it the site", "about": "These values are gathered from the members' own records, and the series may have further members that aren't given here. A pair of members is compared in the methods that have both. The methods disagree on it if two put it in opposite orders, each by more than any stated margin, and it's otherwise too close to tell if one is within that margin. Signs are counted likewise. A percentage is null where the mean size is within the margin. Agreement between methods doesn't show that they're right.", "quantities": [{"quantity": "the least kick that takes it off, in eV", "methods_and_checks": ["Molecular dynamics in r²SCAN in VASP, on few k-points, with each threshold found to within 3%. Where surfaces are compared, each has one site, chosen for its few bonds to the host, and beside a foreign atom if any is. It needn't be the easiest site. A group's atoms all get the same velocity, and the threshold for a recoil of just one of them could be quite different. A sample was searched again in other functionals. Three thresholds in r²SCAN were checked against electron-beam damage. A threshold's largest part is the energy to free an atom, which was checked by 24 elements' cohesive energies, without zero-point or spin–orbit terms. In r²SCAN those are a mean of 0.36 eV (6%) off, and the differences between elements 0.51 eV (25%), of which 94% have the right sign. The three thresholds meet the marks that were set beforehand, and those differences miss theirs, of 20%. Neither check has a surface of this sort, so it's unchecked."], "members": [{"member": "4 in the cell, or 5.6 per nm²: TiH from atom 52, with 7 bonds to N and Ti", "note": "TiH leaves.", "r²SCAN": 8.66}, {"member": "6 in the cell, or 8.4 per nm²: TiH from atom 52, with 8 bonds to N and Ti", "note": "Ti leaves.", "r²SCAN": 9.19}, {"member": "12 in the cell, or 16.8 per nm²: TiH from atom 56, with 6 bonds to H, N and Ti", "note": "The search was stopped unfinished, for want of computing time. A kick of 9.913 eV took the Ti off, as TiH₃. One of 7.684 eV didn't."}]}, {"quantity": "the frozen removal energy, in eV", "methods_and_checks": ["In VASP, on few k-points. The energy to take the kicked atoms far away with every atom frozen, theirs and the slab's, as single points on the r²SCAN structure. The slab and the free atoms are each neutral, and each the lowest that a few starting spins led to. The other methods start from r²SCAN's electronic states, and only rVV10 has long-range dispersion. Nothing relaxes, so it's more than a desorption energy. It can't be measured."], "members": [{"member": "4 in the cell, or 5.6 per nm²: TiH from atom 52, with 7 bonds to N and Ti", "r²SCAN": 8.78, "r²SCAN+rVV10": 9.13, "PBEsol": 10.25, "RPBE": 8.05}, {"member": "6 in the cell, or 8.4 per nm²: TiH from atom 52, with 8 bonds to N and Ti", "r²SCAN": 9.47, "r²SCAN+rVV10": 9.82, "PBEsol": 10.91, "RPBE": 8.74}, {"member": "12 in the cell, or 16.8 per nm²: TiH from atom 56, with 6 bonds to H, N and Ti", "r²SCAN": 8.28, "r²SCAN+rVV10": 8.63, "PBEsol": 9.57, "RPBE": 7.64}], "agreement": {"margin": 0.1, "all methods": {"on_each_member's_sign": {"agree": 3, "disagree": 0}, "on_each_pair's_order": {"agree": 3, "disagree": 0}}, "r²SCAN+rVV10 against r²SCAN": {"on_each_member's_sign": {"agree": 3, "disagree": 0}, "on_each_pair's_order": {"agree": 3, "disagree": 0}, "mean_difference": 0.35, "mean_absolute_difference_as_percent_of_the_mean_size": 4.0, "mean_absolute_difference_in_changes_between_members_as_percent_of_their_mean_size": 0.0}, "PBEsol against r²SCAN": {"on_each_member's_sign": {"agree": 3, "disagree": 0}, "on_each_pair's_order": {"agree": 3, "disagree": 0}, "mean_difference": 1.4, "mean_absolute_difference_as_percent_of_the_mean_size": 15.8, "mean_absolute_difference_in_changes_between_members_as_percent_of_their_mean_size": 15.1}, "RPBE against r²SCAN": {"on_each_member's_sign": {"agree": 3, "disagree": 0}, "on_each_pair's_order": {"agree": 3, "disagree": 0}, "mean_difference": -0.7, "mean_absolute_difference_as_percent_of_the_mean_size": 7.9, "mean_absolute_difference_in_changes_between_members_as_percent_of_their_mean_size": 7.6}}}]}